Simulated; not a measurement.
{"formula": "V7Ru6B8", "space_group": "P6/m", "property": "optical response and colour of a metal", "method": {"name": "r²SCAN", "program": "dft", "known_error": "In our tests on 21 metals, its reflectance near 633 nm missed the measured one by 4 percentage points in the median, but by 19 to 28 in copper, TiN and AuAl₂, and in an earlier test by 38 in VN."}, "notes": ["The spectrum is that of independent particles, without local fields or spin–orbit coupling. The free electrons' damping isn't calculated, but taken as 0.1 eV. The transitions between bands are smeared by 0.1 eV, and their lifetimes, which would smooth peaks and dips, are left out.", "A reflectance is a flat surface's at normal incidence, and the colour is that of its mirror reflection in daylight. They and ε are means over polarisations. The film is free-standing and has that mean ε, and the sunlight is AM1.5G. The sphere is far smaller than the wavelength, and a value for a range is a mean over photon energy.", "The lowest plasmon is taken as the first energy at which ε₁ rises through zero with an ε₂ under 2, or under 5 if that zero is sharp."], "values": {"unscreened_plasma_energy_of_free_electrons_eV": 2.38, "least_unscreened_plasma_energy_over_polarisations_eV": 1.57, "polarisation_of_plasmon_and_onset": "along c", "lowest_plasmon_eV": null, "interband_onset_eV": null, "reflectance_percent": {"450 nm": 59, "550 nm": 59, "633 nm": 60, "650 nm": 60}, "permittivity_at_633_nm": {"ε1": 6.9, "ε2": 35}, "interband_ε2": {"0.5 eV": 88, "0.75 eV": 47, "1 eV": 43, "1.25 eV": 47, "1.5 eV": 40, "2 eV": 34, "3 eV": 29, "5 eV": 12}, "colour_CIELAB": {"L*": 81, "a*": 0, "b*": 0, "C*": 0}, "sunlight_absorbed_by_an_opaque_piece_percent": 39, "daylight_through_a_10_nm_film_percent": 13, "width_of_hyperbolic_range_eV": 0.0, "absorption_of_a_small_sphere_in_water_um2_per_um3": {"400 to 700 nm": 8.1, "700 to 1350 nm": 3.0}, "mean_interband_ε2_from_800_to_2500_nm": 49}, "structure": {"cell": {"a": 9.162, "c": 2.942}, "sites": [["V", "1a", 0, 0, 0], ["V", "6j", 0.0884, 0.3562, 0], ["Ru", "6k", 0.1482, 0.6417, 0.5], ["B", "2c", "1/3", "2/3", 0], ["B", "6k", 0.0626, 0.8446, 0.5]], "relaxed_in": "r²SCAN", "starting_structure": "a guess, made by putting other elements into another crystal's structure, and relaxing or resizing it with learned potentials"}, "ground_state": {"method": "r²SCAN", "program": "dft", "energy_above_hull_meV_per_atom": 0, "magnetic_order": "none"}, "notes_on_the_results": {"notes": ["The free electrons' plasma energy is 2.38 eV (1.6 across c and 3.5 along c). The plasmon is given for light polarised along c, where the crystal conducts best. That polarisation's ε₁ first rises through zero at 0.33 eV, but with an ε₂ of 134 that is too damped to count as a plasmon. That polarisation has no plasmon up to 24 eV.", "For light polarised along c, the ε₂ of the transitions between bands is already over 1 at 0.3 eV, the lowest energy that is looked at, so no onset is given.", "The absorption of a small sphere of it in water has no strong, clear peak between 0.5 and 5 eV, but rises to 46 μm² per μm³ by 5 eV. The sphere's plasmon needs ε₁ near −3.5 and a small ε₂.", "From 2.56 eV to 3.00 eV, ε₁ is negative for one polarisation and positive for another, and that is the widest of several such stretches. But to count as hyperbolic it has to be larger in size than ε₂ in both, and no such range is 0.05 eV wide. Within that stretch it comes nearest at 2.82 eV, where ε is 3.3 + 27i across c and −4.1 + 33i along c."]}, "run_times": {"this_property": ["r²SCAN single point with independent-particle optics (21 atoms, 375 k-points, 244 bands, k·p interpolation between the k-points): 63 s on 16 vCPUs (AMD EPYC)."]}}